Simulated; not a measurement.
{"material": "amorphous Zr₀.₆Al₀.₄O₁.₃₁N₀.₃₃ on GaN", "family": "amorphous insulators on GaN and silicon carbide", "design": {"channel": "GaN", "host": "Zr", "guest": "Al", "share": 0.4, "nitrogen": 0.2}, "what": "one cell of amorphous Zr₀.₆Al₀.₄O₁.₃₁N₀.₃₃", "formula": "Al17Zr25N13O56", "method": "Quenched from the melt with the learned potential PET-MAD, which also gave the vibrations, and relaxed with its cell in r²SCAN (our DFT code). The gap with vibrations is from one snapshot, so its difference from the gap at rest is noisy. A gap is at Γ. It passes over one filled level for every 20 anions, and up to as many empty ones that are spread over fewer than ten atoms. The optical permittivity is from r²SCAN in VASP.", "check_against_measurements": {"summary": "Barriers for holes were compared with 18 photoemission values from three groups, mostly of simple oxides on GaN. A change of insulator within one group's values was 0.63 eV off, against 1.03 eV for predicting no change, but among the metal oxides alone it was hardly better than predicting no change. Barriers for electrons failed the same check (1.6 eV off, no better than no change), and oxynitrides, the interface's own dipole and the other properties are unchecked.", "properties": {"barrier for holes": {"bar": "missed, with an error in a change of 0.63 eV, where 0.5 was allowed and predicting no change gives 1.03", "least_change_taken_as_resolved": "0.65 eV"}}, "failed": {"barrier for electrons": "an error in a change of 1.63 eV, against a bar of 0.50 and 1.60 for predicting no change"}}, "known_limit": "Against 12 measured cases on GaN and SiC, ten of this method's conduction edges were within about 0.8 eV, as often high as low. MgO's was about 3 eV too low, and that of an oxide of Al and Ti 1.5 eV too high. So a change in the barrier for electrons between insulators was no better than predicting none.", "caveats": ["By our own rule, a cell is partly crystallised if its cations' strongest Bragg peak is over half a perfect crystal's. Glassy ones have 0.15 to 0.4 of it, and some lie between.", "The hybrid's gaps of these glasses can miss those of real films by about 2 eV either way. Silica's is 9.9 eV against a measured 8.9 (Afanas'ev and Stesmans, 2000), and MgO's barriers on GaN are 2.3 eV for holes and 0.1 for electrons, against a measured 1.2 and 2.8 (Supardan and colleagues, 2019)."], "quench_ps": 13.8, "partly_crystallised": false, "density_g_cm3": 4.369, "optical_permittivity_zz": 4.169, "gap_ev": {"r2scan": 3.464, "hse06": 4.342, "dielectric_dependent_pbe0": 5.015, "dielectric_dependent_pbe0_with_vibrations": 4.758}, "cations": {"Al": {"anions_around": 4.294, "median_bond_angstrom": 1.814}, "Zr": {"anions_around": 6.16, "median_bond_angstrom": 2.148}}, "largest_force_left_ev_angstrom": 0.036, "structure_from_learned_potential": {"lattice_angstrom": [[11.321, 0.0, 0.0], [0.0, 11.321, 0.0], [0.0, 0.0, 11.321]], "sites_fractional": [["Al", 0.6591, 0.5249, 0.1403], ["O", 0.9784, 0.5984, 0.4985], ["Zr", 0.065, 0.8793, 0.1524], ["O", 0.8442, 0.0033, 0.493], ["Zr", 0.1503, 0.2066, 0.5333], ["Al", 0.7977, 0.8765, 0.5791], ["Al", 0.6917, 0.8845, 0.7949], ["O", 0.2917, 0.8545, 0.9983], ["O", 0.8227, 0.6507, 0.83], ["N", 0.3707, 0.4327, 0.2722], ["O", 0.4325, 0.0493, 0.6209], ["Zr", 0.2867, 0.9398, 0.6249], ["Zr", 0.4913, 0.2499, 0.5613], ["O", 0.8286, 0.3541, 0.8396], ["O", 0.7595, 0.1515, 0.2848], ["N", 0.0716, 0.2617, 0.9623], ["O", 0.5461, 0.3827, 0.4606], ["Zr", 0.9534, 0.1359, 0.0337], ["O", 0.6212, 0.5102, 0.8088], ["Al", 0.9297, 0.0274, 0.7418], ["O", 0.0423, 0.8278, 0.9722], ["N", 0.988, 0.555, 0.9869], ["Al", 0.3148, 0.7462, 0.115], ["Zr", 0.7772, 0.1998, 0.5529], ["O", 0.531, 0.7055, 0.4471], ["O", 0.5135, 0.0212, 0.0664], ["O", 0.1771, 0.2664, 0.7091], ["O", 0.1733, 0.7405, 0.1836], ["O", 0.7135, 0.629, 0.0346], ["O", 0.2908, 0.5993, 0.4061], ["Zr", 0.8852, 0.7116, 0.9834], ["Zr", 0.943, 0.713, 0.3576], ["O", 0.564, 0.2983, 0.9143], ["O", 0.6961, 0.5969, 0.6015], ["O", 0.597, 0.7519, 0.8131], ["Al", 0.2152, 0.2774, 0.0533], ["Al", 0.9688, 0.4508, 0.5459], ["O", 0.4293, 0.1758, 0.3734], ["Zr", 0.0992, 0.578, 0.124], ["N", 0.6561, 0.2857, 0.6734], ["N", 0.8378, 0.3643, 0.5366], ["O", 0.1658, 0.4066, 0.1538], ["Zr", 0.6951, 0.9952, 0.0374], ["Al", 0.2567, 0.5818, 0.885], ["O", 0.4475, 0.7711, 0.1879], ["O", 0.7482, 0.4024, 0.16], ["Al", 0.3658, 0.4811, 0.1141], ["Zr", 0.0538, 0.6855, 0.6445], ["Zr", 0.8348, 0.9741, 0.3018], ["Zr", 0.0437, 0.9521, 0.5032], ["O", 0.4221, 0.5638, 0.5849], ["Al", 0.297, 0.6727, 0.5481], ["N", 0.0617, 0.0662, 0.6541], ["O", 0.7814, 0.7965, 0.3484], ["Zr", 0.5569, 0.6952, 0.6345], ["Zr", 0.4781, 0.5294, 0.4], ["Al", 0.1789, 0.8373, 0.8901], ["O", 0.9633, 0.4939, 0.7001], ["Zr", 0.5759, 0.095, 0.3187], ["O", 0.0945, 0.3813, 0.4949], ["O", 0.2193, 0.9582, 0.7985], ["O", 0.928, 0.7978, 0.5439], ["O", 0.2493, 0.9514, 0.2017], ["O", 0.3551, 0.3476, 0.0267], ["N", 0.2821, 0.6007, 0.045], ["O", 0.2069, 0.2615, 0.348], ["O", 0.1789, 0.7029, 0.8163], ["N", 0.2235, 0.0347, 0.4754], ["O", 0.6569, 0.0311, 0.8542], ["N", 0.0061, 0.8853, 0.3267], ["O", 0.5232, 0.474, 0.0766], ["O", 0.9464, 0.7184, 0.1657], ["O", 0.0542, 0.5567, 0.2976], ["Zr", 0.2831, 0.4241, 0.6824], ["N", 0.7725, 0.1688, 0.0291], ["O", 0.2959, 0.1801, 0.1677], ["Zr", 0.7088, 0.2122, 0.8342], ["Zr", 0.5822, 0.7827, 0.2985], ["O", 0.9887, 0.0496, 0.8845], ["O", 0.2731, 0.1383, 0.9508], ["O", 0.565, 0.235, 0.1734], ["Zr", 0.7612, 0.451, 0.683], ["O", 0.5248, 0.9352, 0.3957], ["O", 0.8792, 0.971, 0.1244], ["O", 0.8306, 0.1396, 0.7146], ["O", 0.312, 0.3164, 0.535], ["O", 0.1719, 0.4604, 0.8321], ["O", 0.846, 0.8988, 0.7316], ["O", 0.6066, 0.5955, 0.2704], ["Al", 0.7255, 0.2542, 0.1653], ["Zr", 0.1907, 0.4544, 0.3537], ["O", 0.1935, 0.574, 0.6186], ["N", 0.6212, 0.124, 0.491], ["Zr", 0.3444, 0.0207, 0.0635], ["N", 0.6439, 0.872, 0.6228], ["Al", 0.5012, 0.4161, 0.8252], ["O", 0.4303, 0.3269, 0.7204], ["Al", 0.675, 0.6352, 0.8813], ["Al", 0.5083, 0.3177, 0.0545], ["Zr", 0.1457, 0.1365, 0.8238], ["Al", 0.3549, 0.2741, 0.2851], ["N", 0.1592, 0.8045, 0.5642], ["O", 0.6669, 0.946, 0.2206], ["O", 0.7575, 0.8543, 0.9494], ["O", 0.0294, 0.1216, 0.4054], ["Al", 0.5535, 0.9814, 0.5462], ["O", 0.0709, 0.0748, 0.1519], ["O", 0.3839, 0.5222, 0.8189], ["Zr", 0.9979, 0.4221, 0.8723], ["Zr", 0.181, 0.0875, 0.3022], ["O", 0.3857, 0.7909, 0.6142]]}, "structure_after_r2scan": {"lattice_angstrom": [[11.549, 0.096, -0.245], [0.096, 11.064, 0.299], [-0.245, 0.299, 11.369]], "sites_fractional": [["Al", 0.6547, 0.5233, 0.1539], ["O", 0.0048, 0.6129, 0.4931], ["Zr", 0.0776, 0.8625, 0.1602], ["O", 0.8413, 0.9279, 0.4866], ["Zr", 0.1009, 0.1902, 0.5261], ["Al", 0.7961, 0.8287, 0.6115], ["Al", 0.6746, 0.9075, 0.7979], ["O", 0.293, 0.8552, 0.0026], ["O", 0.8069, 0.6489, 0.8491], ["N", 0.3373, 0.4408, 0.2736], ["O", 0.429, 0.0486, 0.5973], ["Zr", 0.2901, 0.9342, 0.6246], ["Zr", 0.4509, 0.2289, 0.5303], ["O", 0.849, 0.3719, 0.851], ["O", 0.7658, 0.148, 0.2882], ["N", 0.0715, 0.2345, 0.9423], ["O", 0.5558, 0.3733, 0.4703], ["Zr", 0.9495, 0.1174, 0.0232], ["O", 0.6112, 0.5568, 0.7918], ["Al", 0.8895, 0.0449, 0.7198], ["O", 0.0521, 0.8365, 0.9702], ["N", 0.0066, 0.5782, 0.9713], ["Al", 0.3273, 0.7345, 0.1138], ["Zr", 0.7154, 0.2899, 0.5554], ["O", 0.5517, 0.7022, 0.4544], ["O", 0.5096, 0.025, 0.0721], ["O", 0.1916, 0.231, 0.69], ["O", 0.1914, 0.7235, 0.1811], ["O", 0.7025, 0.6332, 0.0504], ["O", 0.3111, 0.6211, 0.4092], ["Zr", 0.8936, 0.7261, 0.9794], ["Zr", 0.9392, 0.6834, 0.3316], ["O", 0.5722, 0.3161, 0.9045], ["O", 0.7451, 0.672, 0.6207], ["O", 0.5818, 0.7782, 0.8266], ["Al", 0.2171, 0.259, 0.028], ["Al", 0.968, 0.4706, 0.5562], ["O", 0.418, 0.183, 0.3517], ["Zr", 0.1151, 0.5626, 0.1181], ["N", 0.6593, 0.36, 0.7017], ["N", 0.8227, 0.4274, 0.5504], ["O", 0.1436, 0.3931, 0.0765], ["Zr", 0.6917, 0.9996, 0.0437], ["Al", 0.2767, 0.5611, 0.8825], ["O", 0.4547, 0.7768, 0.1859], ["O", 0.7563, 0.4073, 0.1803], ["Al", 0.3736, 0.4701, 0.1181], ["Zr", 0.0846, 0.6741, 0.6626], ["Zr", 0.8453, 0.9702, 0.3088], ["Zr", 0.0369, 0.9205, 0.5115], ["O", 0.4468, 0.5641, 0.59], ["Al", 0.3149, 0.6739, 0.5543], ["N", 0.0205, 0.0717, 0.6393], ["O", 0.7834, 0.7629, 0.3194], ["Zr", 0.5662, 0.7062, 0.6479], ["Zr", 0.4806, 0.5335, 0.4102], ["Al", 0.1842, 0.8288, 0.8931], ["O", 0.9811, 0.5119, 0.7096], ["Zr", 0.582, 0.103, 0.3124], ["O", 0.0767, 0.3761, 0.5126], ["O", 0.2071, 0.9475, 0.7854], ["O", 0.96, 0.7955, 0.6343], ["O", 0.2479, 0.9427, 0.2185], ["O", 0.3608, 0.3317, 0.0357], ["N", 0.296, 0.5935, 0.0373], ["O", 0.1774, 0.255, 0.348], ["O", 0.1996, 0.6949, 0.8165], ["N", 0.2009, 0.0332, 0.4881], ["O", 0.6545, 0.0545, 0.8612], ["N", 0.0125, 0.8523, 0.3319], ["O", 0.5244, 0.4649, 0.0906], ["O", 0.9624, 0.7074, 0.1529], ["O", 0.0663, 0.5311, 0.29], ["Zr", 0.2853, 0.3956, 0.6865], ["N", 0.78, 0.179, 0.029], ["O", 0.2699, 0.1746, 0.167], ["Zr", 0.7208, 0.2338, 0.8412], ["Zr", 0.5924, 0.7827, 0.3004], ["O", 0.9561, 0.0556, 0.8634], ["O", 0.2657, 0.1192, 0.9469], ["O", 0.5834, 0.2306, 0.1608], ["Zr", 0.7821, 0.5046, 0.7156], ["O", 0.5304, 0.9389, 0.3894], ["O", 0.8741, 0.9623, 0.1241], ["O", 0.7928, 0.1674, 0.6904], ["O", 0.3094, 0.3512, 0.508], ["O", 0.1832, 0.4451, 0.8284], ["O", 0.8212, 0.909, 0.7461], ["O", 0.5957, 0.5863, 0.2794], ["Al", 0.7386, 0.2562, 0.1666], ["Zr", 0.1999, 0.4766, 0.4039], ["O", 0.2159, 0.5528, 0.6005], ["N", 0.6115, 0.1387, 0.4867], ["Zr", 0.3437, 0.0141, 0.0788], ["N", 0.6373, 0.8815, 0.6316], ["Al", 0.5266, 0.4171, 0.7758], ["O", 0.4375, 0.3042, 0.696], ["Al", 0.6619, 0.6593, 0.9015], ["Al", 0.5138, 0.3151, 0.0414], ["Zr", 0.125, 0.1173, 0.8122], ["Al", 0.3133, 0.2783, 0.2782], ["N", 0.1803, 0.7942, 0.5653], ["O", 0.6728, 0.9518, 0.2291], ["O", 0.7458, 0.8584, 0.9582], ["O", 0.0011, 0.0852, 0.3858], ["Al", 0.558, 0.9861, 0.5371], ["O", 0.0668, 0.0555, 0.1496], ["O", 0.39, 0.4928, 0.8086], ["Zr", 0.0187, 0.4211, 0.8908], ["Zr", 0.166, 0.0776, 0.3026], ["O", 0.4, 0.7903, 0.6198]]}, "run_times": ["r²SCAN and HSE06 on the channel's crystal in our DFT code (4 atoms): 11 s on 16 vCPUs (Intel Xeon).", "melt, quench and vibrations of the glass with PET-MAD, 6 runs (111 atoms): 1,572 to 2,628 s each on 4 vCPUs (AMD EPYC).", "r²SCAN relaxation of the glass in our DFT code, 6 runs (111 atoms): 192 to 548 s each on 16 vCPUs (Intel Xeon).", "levels of the glass in our DFT code, once with HSE06 and twice with dielectric-dependent PBE0, 6 runs (111 atoms): 330 to 561 s each on 16 vCPUs (Intel Xeon).", "melt and quench of the insulator on the channel with PET-MAD, 10 runs (295 atoms): 1,022 to 1,912 s each on 16 vCPUs (AMD EPYC).", "r²SCAN relaxation of the stack in our DFT code, 10 runs (385 atoms): 374 to 1,370 s each on 16 vCPUs (AMD EPYC, Intel Xeon)."]}